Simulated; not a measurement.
{"formula": "SiC", "space_group": "P3m1", "property": "Seebeck coefficient against doping and temperature", "of": {"carriers": "holes"}, "method": {"name": "Boltzmann equation at a constant relaxation time, on r²SCAN's bands with spin–orbit coupling", "program": "The DFT code and BoltzTraP2 26.3.1", "known_error": "In our only tests with gaps over 1 eV in r²SCAN, on three oxides and TiCoSb, whose gaps reach 2.2 eV, it fell short of all 14 measured coefficients, typically by a third. Our checks add no k-points between the lines that a note describes, so a value can occasionally be off by several times what they show, above all where many bands cross near an edge, as in a supercell."}, "notes": ["Each mass is that of one parabolic band with as many holes and the same conductivity or Seebeck coefficient.", "The values without an axis are for grains of all orientations side by side.", "While one sign of carrier conducts, the coefficient depends on how the relaxation time changes with energy, and not on its length. The second set of values has scattering in proportion to the density of states, which in doped crystals missed measurements by more, nearly always falling short, and sometimes had the wrong sign.", "The highest power factor is sought among the dopings of 10¹⁷ to 10²¹ per cm³ that give the coefficient the carriers' own sign, and leave the Fermi level within 0.5 eV of the gap.", "Doping only moves the Fermi level in the static crystal's bands, which is crude at 10²¹ per cm³. Phonon drag and polarons are left out, and whether the crystal can be so doped or so heated isn't calculated.", "The remaining notes are on the crystal's structure and ground state.", "The gap in r²SCAN is typically 20 to 30% too narrow, by our tests."], "structure": {"cell": {"a": 3.078, "c": 47.85}, "sites": [["Si", "1a", 0, 0, 0], ["Si", "1a", 0, 0, 0.1053], ["Si", "1a", 0, 0, 0.2106], ["Si", "1a", 0, 0, 0.3159], ["Si", "1a", 0, 0, 0.5264], ["Si", "1a", 0, 0, 0.6842], ["Si", "1a", 0, 0, 0.8947], ["Si", "1b", "1/3", "2/3", 0.0527], ["Si", "1b", "1/3", "2/3", 0.2632], ["Si", "1b", "1/3", "2/3", 0.4211], ["Si", "1b", "1/3", "2/3", 0.6316], ["Si", "1b", "1/3", "2/3", 0.7368], ["Si", "1b", "1/3", "2/3", 0.8421], ["Si", "1c", "2/3", "1/3", 0.1579], ["Si", "1c", "2/3", "1/3", 0.3684], ["Si", "1c", "2/3", "1/3", 0.4737], ["Si", "1c", "2/3", "1/3", 0.579], ["Si", "1c", "2/3", "1/3", 0.7895], ["Si", "1c", "2/3", "1/3", 0.9474], ["C", "1a", 0, 0, 0.0395], ["C", "1a", 0, 0, 0.1447], ["C", "1a", 0, 0, 0.25], ["C", "1a", 0, 0, 0.3553], ["C", "1a", 0, 0, 0.5659], ["C", "1a", 0, 0, 0.7238], ["C", "1a", 0, 0, 0.9342], ["C", "1b", "1/3", "2/3", 0.0922], ["C", "1b", "1/3", "2/3", 0.3028], ["C", "1b", "1/3", "2/3", 0.4607], ["C", "1b", "1/3", "2/3", 0.671], ["C", "1b", "1/3", "2/3", 0.7763], ["C", "1b", "1/3", "2/3", 0.8816], ["C", "1c", "2/3", "1/3", 0.1975], ["C", "1c", "2/3", "1/3", 0.4079], ["C", "1c", "2/3", "1/3", 0.5132], ["C", "1c", "2/3", "1/3", 0.6185], ["C", "1c", "2/3", "1/3", 0.8291], ["C", "1c", "2/3", "1/3", 0.987]], "relaxed_in": "r²SCAN", "starting_structure": "a measured one from the Crystallography Open Database"}, "values": {"net_doping_per_cm3": [1e+18, 1e+19, 1e+20, 1e+21], "seebeck_coefficient_microvolt_per_K": {"300 K": [614, 416, 225, 72], "600 K": [702, 504, 307, 125], "900 K": [749, 551, 353, 163]}, "seebeck_coefficient_with_scattering_by_density_of_states_microvolt_per_K": {"300 K": [563, 366, 180, null], "600 K": [656, 458, 264, null], "900 K": [705, 507, 310, 127]}, "seebeck_coefficient_by_axis_microvolt_per_K": {"a": {"300 K": [611, 414, 223, 72], "600 K": [702, 504, 308, 126], "900 K": [750, 552, 355, 165]}, "c": {"300 K": [null, null, null, null], "600 K": [null, null, null, null], "900 K": [null, null, null, null]}}, "conductivity_over_relaxation_time_1e18_per_ohm_m_s": {"300 K": [null, null, null, null], "600 K": [null, null, null, null], "900 K": [null, null, null, null]}, "conductivity_over_relaxation_time_by_axis_1e18_per_ohm_m_s": {"a": {"300 K": [0.017, 0.17, 1.8, 21], "600 K": [0.019, 0.19, 2.0, 21], "900 K": [0.02, 0.2, 2.1, 21]}, "c": {"300 K": [null, null, null, null], "600 K": [null, null, null, null], "900 K": [null, null, null, null]}}, "fermi_level_below_the_valence_band_top_eV": {"300 K": [-0.11, -0.05, 0.02, 0.16], "600 K": [-0.28, -0.16, -0.04, 0.15], "900 K": [-0.47, -0.29, -0.11, 0.12]}, "conductivity_mass_in_electron_masses": {"300 K": [null, null, null, null], "600 K": [null, null, null, null], "900 K": [null, null, null, null]}, "seebeck_mass_in_electron_masses": {"300 K": [2.5, 2.5, 2.6, 2.5], "600 K": [2.5, 2.5, 2.5, 2.4], "900 K": [2.4, 2.4, 2.4, 2.3]}, "highest_power_factor_over_relaxation_time_1e10_W_per_m_K2_s": {"300 K": null, "600 K": null, "900 K": null}, "doping_at_that_power_factor_per_cm3": {"300 K": null, "600 K": null, "900 K": null}, "seebeck_coefficient_at_that_power_factor_microvolt_per_K": {"300 K": null, "600 K": null, "900 K": null}, "gap_of_these_bands_eV": 2.34}, "ground_state": {"method": "r²SCAN", "program": "dft", "energy_above_hull_meV_per_atom": 0, "magnetic_order": "none"}, "notes_on_the_results": {"notes": ["The bands have a gap of 2.34 eV, against a gap of 2.34 eV without spin–orbit coupling.", "The sums count the calculated bands' states within 1.2 eV of the band edges, with BoltzTraP2's limit on the Fermi function's argument (fd._FD_XMAX) set to 60. For the second set, our script finds the mean squared velocity at each energy in bins of 0.005 meV, on up to eight randomly shifted k-meshes.", "BoltzTraP2 interpolated the bands from 309 k-points that symmetry leaves distinct, and misses further points near the edges by about 7 meV. The crystal's lattice planes lie up to 47.9 Å apart, so each k-point near a band edge was put on a line of 16 across the zone, at right angles to those planes. As a check, the sums were repeated with lines of half as many, and with a Fourier series that is smoother from one line to the next, each time with other random shifts. That changes the given tables of Seebeck coefficients and conductivities by 5% or less, with a coefficient's size taken as at least 86 μV/K and at most 500. Any that it changes by over 5%, or doesn't give, is null, as is an axis's coefficient wherever its conductivity is. So is any mass or power factor that rests on one, or itself changes by over 10%, or whose best doping isn't settled."]}, "run_times": {"this_property": ["r²SCAN+SOC single point with band energies, 3 runs (38 atoms, 64 k-points): from 43 s (bands at 19 k-points) to 1.8 min (bands at 55 k-points) on 16 vCPUs (Intel Xeon), summing to 3.2 min.", "r²SCAN+SOC single point with band energies, 2 runs (38 atoms, 64 k-points): 4.5 min (bands at 130 k-points) and 6.7 min (bands at 131 k-points) on 16 vCPUs (Intel Xeon).", "BoltzTraP2, band interpolation and Boltzmann transport, 3 runs (38 atoms, 90 bands): from 3.5 min (161 irreducible k-points) to 21 min (309 irreducible k-points) on 4 vCPUs (Intel Xeon), summing to 37 min.", "Together these used 6.3 vCPU-hours."]}}